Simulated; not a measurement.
{"formula": "TbVO4", "space_group": "I4_1/amd", "property": "relaxed structure and ground state", "method": {"name": "AM05", "program": "VASP 6.6.1", "in_general": "The crystal is relaxed with density functional theory in VASP, a plane-wave PAW code, using AM05, a GGA functional, with spin. DFT starts from a learned potential's guess (PET-MAD or PET-OMat) where that lies near the starting structure, and from the starting structure too where the guess goes far. A few collinear magnetic orders are tried wherever a moment survives, and the relaxation keeps the starting symmetry unless such an order lowers it. All this is at 0 K, for perfectly ordered crystals, without zero-point energy, spin–orbit coupling, a Hubbard U or long-range dispersion forces. VASP gives the energies, forces and stresses, and our own optimiser moves the atoms and the cell, with the stress corrected for the finite cutoff.", "caveats": ["Holding 4f in the core can leave false steps in formation energy against La and Lu, which keep it in the valence. We haven't measured them in AM05. A frozen 4f shell overstates the lanthanides' contraction. In our r²SCAN tests against measured cells, insulators' volumes were typically 2% too large with Pr or Nd and 1 to 2% too small with Dy to Tm, against 0.5% too large with Y, La or Lu.", "Tb's filled 4f level can really lie above the anions' bands, and narrow the gap greatly. Tb₂O₃'s measured optical gap is 3.8 eV (quoted by Gillen et al., arXiv:1208.0503), while in our test HSE06 gave 5.1 with that shell frozen.", "Our PAW files hold the 4f electrons of Tb in the core, as those of a trivalent ion, so its 4f moments and levels are left out unless a method treats that shell by name."]}, "notes": ["Tb is calculated as trivalent, with its 4f electrons held in the core, so their moment and levels are left out."], "values": {"volume_Å3_per_atom": 13.34, "density_g_per_cm3": 5.68, "band_gap_eV": 2.95, "least_direct_gap_eV": 2.95, "magnetic_order_without_4f_moments": "none"}, "structure": {"origin_choice": 2, "cell": {"a": 7.157, "c": 6.252}, "sites": [["Tb", "4a", 0, 0.75, 0.125], ["V", "4b", 0, 0.25, 0.375], ["O", "16h", 0, 0.0667, 0.2005]], "relaxed_in": "AM05", "starting_structure": "a measured one from the Crystallography Open Database", "before_relaxation": {"space_group": "I4_1/amd", "origin_choice": 2, "cell": {"a": 7.177, "c": 6.329}, "sites": [["Tb", "4a", 0, 0.75, 0.125], ["V", "4b", 0, 0.25, 0.375], ["O", "16h", 0, 0.065, 0.201]]}}, "measured": ["Measured at an unlisted temperature: a = 7.177 Å and c = 6.329 Å (Fuess and Kallel, Journal of Solid State Chemistry 5, 11, 1972; COD 1526059). The relaxed volume is 1.8% smaller. In the measured cell, the relaxed fractional coordinates put every atom within 0.02 Å of its measured place."], "notes_on_the_results": {"notes": ["Relaxed TbVO₄: space group I4_1/amd, 12 atoms in the primitive cell, 13.34 Å³ per atom, 5.68 g/cm³", "Neighbours: Tb has 8 O (4 at 2.31 and 4 at 2.42 Å) [distorted TbO₈ triangular dodecahedron]. V has 4 O at 1.71 Å [VO₄ tetrahedron, angles 101 to 114°]. O has 1 V at 1.71 Å and 2 Tb at 2.31 and 2.42 Å. The shortest Tb–V distance is 3.13 Å, Tb–Tb 3.90 Å and V–V 3.90 Å.", "Elemental O couldn't be calculated in AM05, so there is no formation energy.", "Holding 4f in the core can leave false steps in formation energy against La and Lu, which keep it in the valence. We haven't measured them in AM05. A frozen 4f shell overstates the lanthanides' contraction. In our r²SCAN tests against measured cells, insulators' volumes were typically 2% too large with Pr or Nd and 1 to 2% too small with Dy to Tm, against 0.5% too large with Y, La or Lu. Tb's filled 4f level can really lie above the anions' bands, and narrow the gap greatly. Tb₂O₃'s measured optical gap is 3.8 eV (quoted by Gillen et al., arXiv:1208.0503), while in our test HSE06 gave 5.1 with that shell frozen.", "Magnetism: no moments survive from a start with parallel spins. Tb's 4f moment is left out, since its 4f electrons are held in the core.", "Band gap (AM05): 2.95 eV, direct, at Γ. The valence bands are as high at a point near k = (0, 0, 0.21), to within 0.01 eV. Here k is in the reciprocal axes of the conventional cell."]}, "run_times": {"this_calculation": ["VASP, AM05 single point, 2 runs (12 atoms): 44 s (5×5×5 k-mesh) and 52 s (3×3×3 k-mesh, spin-polarised, light settings) on 16 vCPUs.", "The learned potential PET-OMat, finite-difference Hessian to precondition DFT's relaxation (12 atoms): 8 s on 4 vCPUs (AMD EPYC).", "VASP, AM05 relaxation (12 atoms, 3×3×3 k-mesh, 4 steps): 73 s on 16 vCPUs (AMD EPYC).", "VASP, AM05 single point with band energies (12 atoms, 4×4×4 k-mesh, bands at 69 k-points): 1.8 min on 16 vCPUs (AMD EPYC).", "Together these used 74 vCPU-minutes."]}}